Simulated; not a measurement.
{"formula": "C2H8N8O6", "space_group": "P-1", "property": "band gap", "method": {"name": "HSE06, without phonons or spin–orbit coupling, but for the values that name the coupling", "program": "dft", "known_error": ""}, "notes": ["Coordinates of k are in the reciprocal axes of the conventional cell."], "values": {"band_gap_eV": 2.63, "gap_type": "direct", "valence_top_at": "zone-boundary point k = (0.5, 0, −0.5)", "conduction_bottom_at": "zone-boundary point k = (0.5, 0, −0.5)", "least_direct_gap_eV": 2.63, "band_gap_with_spin_orbit_eV": 2.63}, "structure": {"cell": {"a": 3.881, "b": 7.33, "c": 14.834, "alpha": 95.66, "beta": 91.93, "gamma": 100.64}, "sites": [["C", "2i", 0.0374, 0.2184, 0.2598], ["C", "2i", 0.157, 0.307, 0.1831], ["H", "2i", 0.2353, 0.8276, 0.2229], ["H", "2i", 0.2987, 0.4227, 0.6201], ["H", "2i", 0.3421, 0.1371, 0.5283], ["H", "2i", 0.3327, 0.2751, 0.4407], ["H", "2i", 0.3422, 0.673, 0.4744], ["H", "2i", 0.3732, 0.7801, 0.043], ["H", "2i", 0.3581, 0.1134, 0.868], ["H", "2i", 0.5076, 0.6513, 0.123], ["O", "2i", 0.1421, 0.7996, 0.158], ["O", "2i", 0.1964, 0.3667, 0.0365], ["O", "2i", 0.1786, 0.3788, 0.5572], ["O", "2i", 0.1976, 0.9317, 0.5908], ["O", "2i", 0.2155, 0.8572, 0.9309], ["O", "2i", 0.4075, 0.8696, 0.3248], ["N", "2i", 0.0421, 0.2703, 0.0921], ["N", "2i", 0.2298, 0.9317, 0.7441], ["N", "2i", 0.2392, 0.3156, 0.3305], ["N", "2i", 0.3336, 0.995, 0.6683], ["N", "2i", 0.396, 0.2718, 0.5104], ["N", "2i", 0.4184, 0.4523, 0.2098], ["N", "2i", 0.4397, 0.7768, 0.1106], ["N", "2i", 0.4609, 0.4541, 0.2973]], "relaxed_in": "r²SCAN+rVV10", "starting_structure": "a measured one from the Crystallography Open Database"}, "ground_state": {"method": "r²SCAN+rVV10", "program": "dft", "energy_above_hull_meV_per_atom": 555, "band_gap_eV": 1.91, "magnetic_order": "none"}, "notes_on_the_results": {"notes": ["The conduction bands are as low at Γ, to within 0.01 eV.", "Spin–orbit coupling doesn't change the gap in r²SCAN on this structure, and so is taken not to change HSE06's."]}, "run_times": {"this_property": ["HSE06 single point with band energies (48 atoms, 24 k-points, bands at 4 k-points): 23 s on 16 vCPUs (AMD EPYC).", "r²SCAN single point, 2 runs (48 atoms): 7 s (24 k-points) and 14 s (112 k-points) on 16 vCPUs (AMD EPYC).", "r²SCAN single point with band energies, 2 runs (48 atoms, 24 k-points): 12 s (bands at 95 k-points) and 12 s (bands at 15 k-points) on 16 vCPUs (Intel Xeon).", "r²SCAN+SOC single point with band energies (48 atoms, 24 k-points, with a search for the band edges over many further k-points): 22 s on 16 vCPUs (Intel Xeon).", "Together these used 24 vCPU-minutes.", "Of these, the runs added for a study of the band edges with spin–orbit coupling (methods run: r²SCAN, r²SCAN+SOC) used 18 vCPU-minutes.", "A calculation may also rest on runs that weren't added for it."]}}